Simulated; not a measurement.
{"formula": "GeS2", "space_group": "P2_1/c", "property": "point defect", "of": {"defect": "interstitial S"}, "method": {"name": "HSE06 supercell at one k-point, with the atoms held where r²SCAN+rVV10 left them after a search in PBEsol, and corrected for its size", "program": "VASP 6.6.1, with our DFT code for the band gap and the permittivities, and pydefect 0.10.1 for the correction", "known_error": "This sort of defect wasn't checked systematically, but donors' levels deeper than 0.1 eV were 0.3 eV from measured ones on average, and anion vacancies' 0.5 eV."}, "notes": ["Charges from +2 to −2 were calculated, in a supercell of 96 atoms whose images lie 13.2 Å apart. There, at one mean-value k-point, away from Γ, VASP relaxed 19 defect structures with PBEsol, and then, with r²SCAN+rVV10, the best at each charge that the defect held. A relaxation stops, often at its first step in the second functional, once it is predicted to gain under 4 meV more in the first or 8 meV in the second, and that gain is counted. One that runs out of steps may have up to 50 meV left. The size correction (after Kumagai and Oba) uses a static permittivity of 4.2 to 8.0 by axis.", "VASP then ran HSE06 on six of the defect's structures and on the perfect cell, with the atoms held. Those are the states that were stable in r²SCAN or might become so, and the hybrid hasn't tested any other charge. The valence-band top is the perfect cell's highest level, moved by r²SCAN's step from its k-point to the true top, and the gap of 3.5 eV is HSE06's by our DFT code.", "Only its likeliest places were calculated, so a lower one may have been missed. Only the nearest neighbours are listed, so longer bonds may be left out.", "The remaining notes are on the crystal's structure and ground state.", "A real form can lie above another if it is made at high pressure or temperature. DFT can also misrank two forms, as r²SCAN puts rutile above anatase, and hcp Co above bcc.", "The gap in r²SCAN+rVV10 is typically 20 to 30% too narrow, by our tests."], "caution": "Some of these results are doubtful; see the notes after them.", "structure": {"cell": {"a": 6.719, "b": 16.122, "c": 11.445, "beta": 90.79}, "sites": [["Ge", "4e", 0.1576, 0.1527, 0.279], ["Ge", "4e", 0.1734, 0.6925, 0.7761], ["Ge", "4e", 0.329, 0.1516, 0.7208], ["Ge", "4e", 0.3399, 0.5026, 0.7045], ["S", "4e", 0.0731, 0.1691, 0.5998], ["S", "4e", 0.1686, 0.6772, 0.2133], ["S", "4e", 0.1763, 0.6091, 0.622], ["S", "4e", 0.2213, 0.0364, 0.3779], ["S", "4e", 0.2727, 0.1129, 0.1053], ["S", "4e", 0.3293, 0.2442, 0.8633], ["S", "4e", 0.3332, 0.0257, 0.8006], ["S", "4e", 0.4202, 0.6677, 0.9019]], "relaxed_in": "r²SCAN+rVV10", "starting_structure": "a measured one from the Crystallography Open Database"}, "values": {"host_band_gap_eV": 3.47, "stable_charges": [2, 0, -2], "further_charges_may_be_stable": true, "transition_levels": [{"charges": "+2/0", "above_valence_band_eV": 0.54, "below_conduction_band_eV": 2.93}, {"charges": "0/-2", "above_valence_band_eV": 3.45, "below_conduction_band_eV": 0.02}]}, "ground_state": {"method": "r²SCAN+rVV10", "program": "our DFT code", "energy_above_hull_meV_per_atom": 8, "magnetic_order": "none"}, "notes_on_the_results": {"notes": ["As the Fermi level rises through the gap, the defect's charge goes from +2 to 0, then −2. (+2/0) lies 0.54 eV above the valence-band top and 2.93 eV below the conduction-band bottom. It takes more than one electron at once, but there the charge +1 lies 0.07 eV higher, so near that a negative U isn't shown. (0/−2) lies 3.45 eV above the valence-band top and 0.02 eV below the conduction-band bottom. It takes more than one electron at once (negative U), and there the charge −1 lies 0.22 eV higher.", "Counting from the valence-band top, the study from r²SCAN+rVV10's energies, in the same gap, has (+2/+1) at 0.45 eV; (+1/0) at 0.57 eV; (0/−2) at 3.29 eV.", "At a charge of −2, it has 2 Ge at 2.22 to 2.29 Å and 1 S at 2.68 Å, and 2 S atoms have moved 1.1 Å away from it. At a charge of 0, it has 1 S at 2.04 Å and 1 Ge at 2.25 Å, and 2 S atoms have moved 0.8 to 1.0 Å away from it. At a charge of +2, it has 2 S at 2.07 Å, and one S atom has moved 0.9 Å off its site.", "That near the conduction-band bottom, and at so high a charge, (0/−2) may not lie in the gap at all, given the error of the correction for the cell's size.", "In the study in r²SCAN, the last electron at a charge of −2 is bound hardly more deeply, if at all, than one that traps itself in the perfect crystal, which gains perhaps 0.26 eV with its self-interaction avoided. So it may belong or pass to the host, and that charge may not be stable. HSE06 often makes so wide a gap too narrow, by a few tenths of an eV or, in the widest, by over 2 eV, so levels may lie further from one edge or both than is given, and one just inside the true gap may be missed.", "The remaining notes are on the crystal's structure and ground state.", "The crystal lies 8 meV per atom above another structure of this formula, a measured one (COD 1528803) in space group I-42d, whose strongest bonds, judged by their lengths, form a three-dimensional network."]}, "run_times": {"this_property": ["Our DFT code, r²SCAN single point, 2 runs (48 atoms): 10 s (8 k-points) and 20 s (36 k-points) on 16 vCPUs (AMD EPYC).", "Our DFT code, r²SCAN single point with band energies, 3 runs (48 atoms): from 15 s (8 k-points, bands at 15 k-points) to 27 s (8 k-points, bands at 37 k-points) on 16 vCPUs (AMD EPYC), summing to 63 s.", "Our DFT code, HSE06 single point with band energies (48 atoms, 4 k-points, bands at 2 k-points): 3.3 min on 32 vCPUs (AMD EPYC).", "Our DFT code, r²SCAN DFPT Γ-point phonons, permittivity and Born charges with their ground state (48 atoms, 16 k-points, 16-point k-mesh for the density and further k-points of its own for the field's response): 8.4 min on 16 vCPUs (AMD EPYC).", "pydefect, finite-size charge corrections, 29 runs: 2 to 5 s each on 4 vCPUs (Intel Xeon), summing to 78 s.", "Its runs, timed or not, include those on the perfect crystal, and the semilocal search for the defect's structures."]}}